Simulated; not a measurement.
{"formula": "C11H4Cl2F3N5O3S4", "space_group": "P-1", "property": "relaxed structure and formation energy", "method": {"name": "r²SCAN+rVV10", "program": "dft", "known_error": "On molecular and organic crystals with hydrogen in our tests, none with a Hubbard U, it put 14 formation energies 0.1 eV per atom below their measured enthalpies, and made volumes 5% too small, on average. Its competing phases and elements may have used any of our builds. Put on one zero, their energies agreed within 0.13 meV per atom in nine of ten, but about one magnetic run in fifty ended in another state."}, "notes": ["The hull is built from a list of measured and predicted phases of these elements, in the same method. Most of those were relaxed by a learned potential and then loosely by DFT, which in a few left the potential's cell as it was.", "The cohesive energy is relative to free atoms, and not to free molecules.", "An organic compound can lie far above the hull and still keep, since its bonds change only over high barriers.", "The groups are judged by their atoms' distances, and leave out bonds to metals.", "A label such as C1 counts that element's sites, in the structure's order.", "Our list of phases has no other structure of this formula, so none was compared."], "caution": "Some of these results are doubtful; see the notes after them.", "values": {"formation_energy_eV_per_atom": -0.332, "energy_above_hull_meV_per_atom": 256, "cohesive_energy_eV_per_atom": 4.84, "band_gap_eV": 0.85, "gap_is_direct": false, "least_direct_gap_eV": 0.89, "density_g_per_cm3": 2.03, "volume_Å3_per_atom": 13.02, "magnetic_order": "none", "covalent_groups_of_non_metals_per_formula_unit": {"C10H4Cl2N5S3": 1, "CF3O3S": 1}, "dimensions_of_bonding": 0, "is_polar": false, "nearest_neighbours_Å": {"C–H": 1.08, "C–N": 1.31, "C–F": 1.34, "C–C": 1.38, "O–S": 1.45, "N–S": 1.6, "C–S": 1.7, "C–Cl": 1.71}, "neighbours": {"C1": "1 N at 1.32 Å, 1 C at 1.41 Å (N–C–C 123°) and 1 S at 1.74 Å", "C2 and C3": "1 N at 1.31 to 1.32 Å, 1 C at 1.41 Å (N–C–C 120 to 122°) and 1 Cl at 1.71 to 1.72 Å", "C4": "1 H at 1.08 Å and 2 C at 1.38 and 1.40 Å (C–C–C 118°)", "C5 and C7": "2 C at 1.38 to 1.45 Å (120 to 122° apart) and 1 S at 1.70 to 1.73 Å", "C6, C8 and C9": "2 N at 1.31 to 1.38 Å and 1 C at 1.41 to 1.45 Å", "C10": "3 F (2 at 1.34 and 1 at 1.35 Å) and 1 S at 1.85 Å", "C11": "3 H (2 at 1.08 and 1 at 1.09 Å) and 1 N at 1.47 Å", "H1, H2, H3 and H4": "1 C at 1.08 to 1.09 Å", "O1, O2 and O3": "1 S at 1.45 to 1.46 Å", "N1, N2 and N3": "2 C at 1.31 to 1.35 Å (118 to 122° apart)", "N4": "3 C (1 at 1.37, 1 at 1.38 and 1 at 1.47 Å)", "N5": "1 C at 1.31 Å and 1 S at 1.60 Å (C–N–S 116°)", "S1": "2 C at 1.73 and 1.74 Å (102° apart)", "S2": "1 C at 1.70 Å and 1 S at 2.05 Å (C–S–S 92°)", "S3": "3 O (2 at 1.45 and 1 at 1.46 Å) and 1 C at 1.85 Å", "S4": "1 N at 1.60 Å and 1 S at 2.05 Å (N–S–S 98°)", "Cl1 and Cl2": "1 C at 1.71 to 1.72 Å", "F1, F2 and F3": "1 C at 1.34 to 1.35 Å"}, "lowest_mixture_of_other_formulas": [{"formula": "C", "share_of_atoms": 0.273}, {"formula": "NH4Cl", "space_group": "P-43m", "share_of_atoms": 0.188, "formation_energy_eV_per_atom": -0.706, "structure_is_from": "the Materials Project"}, {"formula": "CO2", "space_group": "Pa-3", "share_of_atoms": 0.141, "formation_energy_eV_per_atom": -1.384, "structure_is_from": "the Materials Project"}, {"formula": "N2", "space_group": "P4_2/mnm", "share_of_atoms": 0.125, "formation_energy_eV_per_atom": -0.047, "structure_is_from": "the Materials Project"}, {"formula": "CF4", "space_group": "C2/c", "share_of_atoms": 0.117, "formation_energy_eV_per_atom": -2.036, "structure_is_from": "the Materials Project"}, {"formula": "S", "share_of_atoms": 0.094}, {"formula": "S2Cl2", "space_group": "Fdd2", "share_of_atoms": 0.062, "formation_energy_eV_per_atom": -0.269, "structure_is_from": "the Materials Project"}], "energy_above_that_mixture_meV_per_atom": 256}, "structure": {"cell": {"a": 8.115, "b": 8.509, "c": 12.548, "alpha": 84.09, "beta": 75.32, "gamma": 86.81}, "sites": [["C", "2i", 0.0034, 0.2196, 0.3885], ["C", "2i", 0.0524, 0.1822, 0.2071], ["C", "2i", 0.072, 0.9342, 0.7644], ["C", "2i", 0.0891, 0.6637, 0.3016], ["C", "2i", 0.0904, 0.7356, 0.3947], ["C", "2i", 0.129, 0.8896, 0.582], ["C", "2i", 0.2026, 0.7146, 0.2019], ["C", "2i", 0.2118, 0.8539, 0.3943], ["C", "2i", 0.3162, 0.8384, 0.1982], ["C", "2i", 0.407, 0.4886, 0.6639], ["C", "2i", 0.4513, 0.0158, 0.2902], ["H", "2i", -0.0026, 0.5756, 0.3027], ["H", "2i", 0.395, 0.1351, 0.2853], ["H", "2i", 0.4456, 0.9983, 0.7826], ["H", "2i", 0.4976, -0.005, 0.3644], ["O", "2i", 0.1254, 0.4785, 0.8185], ["O", "2i", 0.329, 0.6772, 0.8221], ["O", "2i", 0.3919, 0.3975, 0.8694], ["N", "2i", 0.0904, 0.2552, 0.2852], ["N", "2i", 0.1598, 0.9675, 0.6623], ["N", "2i", 0.2265, 0.9256, 0.4785], ["N", "2i", 0.3237, 0.8982, 0.2943], ["N", "2i", 0.4102, 0.8947, 0.1019], ["S", "2i", 0.0667, 0.3142, 0.4871], ["S", "2i", 0.2137, 0.6499, 0.0767], ["S", "2i", 0.3014, 0.5128, 0.8105], ["S", "2i", 0.3943, 0.8103, -0.0034], ["Cl", "2i", 0.1098, 0.0422, 0.8638], ["Cl", "2i", 0.159, 0.2348, 0.0732], ["F", "2i", 0.3377, 0.5877, 0.5953], ["F", "2i", 0.3912, 0.3409, 0.6406], ["F", "2i", 0.4265, 0.4826, 0.3587]], "relaxed_in": "r²SCAN+rVV10", "before_relaxation": {"source": "a measured one from the Crystallography Open Database", "space_group": "P-1", "cell": {"a": 8.115, "b": 8.655, "c": 12.623, "alpha": 84.65, "beta": 75.35, "gamma": 87.37}, "sites": [["C", "2i", 0.0039, 0.2207, 0.3874], ["C", "2i", 0.0521, 0.186, 0.2065], ["C", "2i", 0.071, 0.9293, 0.7654], ["C", "2i", 0.086, 0.6673, 0.3037], ["C", "2i", 0.0868, 0.737, 0.3962], ["C", "2i", 0.1252, 0.8887, 0.5846], ["C", "2i", 0.1979, 0.7195, 0.2039], ["C", "2i", 0.2075, 0.8569, 0.3963], ["C", "2i", 0.3115, 0.842, 0.2007], ["C", "2i", 0.4129, 0.5035, 0.6688], ["C", "2i", 0.4463, 0.0202, 0.2925], ["H", "2i", 0.0125, 0.5867, 0.3067], ["H", "2i", 0.396, 0.1224, 0.2881], ["H", "2i", 0.4605, 0.9905, 0.7709], ["H", "2i", 0.4874, 0.0045, 0.3577], ["O", "2i", 0.1359, 0.4688, 0.8183], ["O", "2i", 0.3197, 0.6689, 0.8325], ["O", "2i", 0.4001, 0.4014, 0.8676], ["N", "2i", 0.0905, 0.2591, 0.2844], ["N", "2i", 0.1579, 0.9653, 0.6644], ["N", "2i", 0.2225, 0.9272, 0.4805], ["N", "2i", 0.3169, 0.9033, 0.2964], ["N", "2i", 0.4073, 0.896, 0.1055], ["S", "2i", 0.068, 0.3156, 0.4856], ["S", "2i", 0.2087, 0.6552, 0.0801], ["S", "2i", 0.306, 0.5099, 0.8131], ["S", "2i", 0.39, 0.81, 0.0009], ["Cl", "2i", 0.11, 0.0356, 0.8647], ["Cl", "2i", 0.1583, 0.2378, 0.0735], ["F", "2i", 0.338, 0.5936, 0.6044], ["F", "2i", 0.4136, 0.3608, 0.6379], ["F", "2i", 0.426, 0.4606, 0.3519]]}}, "measured": ["Measured at 294 K: a = 8.115 Å, b = 8.655 Å, c = 12.623 Å, α = 84.65°, β = 75.35° and γ = 87.37° (Vasko et al., Dalton Transactions, 2017; COD 7044710). The relaxed volume is 2.4% smaller. In the measured cell, the relaxed fractional coordinates put every atom within 0.25 Å of its measured place."], "notes_on_the_results": {"notes": ["DFT reaches this structure both by itself and after a learned potential has taken the relaxation's first steps. No distortion of lower symmetry was looked for, except any that an order of spins or orbitals brings, so the crystal may be unstable against one.", "The strongest bonds, judged by their lengths, form separate C₁₀H₄N₅S₃Cl₂ and CF₃SO₃ groups, and the shortest contact between those is H–O at 2.12 Å. Between atoms other than H it is O–S at 2.74 Å.", "The formation energy is relative to graphite, H₂ molecules, O₂ molecules, N₂ molecules, orthorhombic S₈, Cl₂ molecules and F₂ molecules.", "No moments survive from a start with parallel spins.", "The band gap is indirect, from the zone-boundary point k = (0, 0.5, 0) to Γ. The least direct gap lies at a point near k = (−0.01, 0.35, 0.02). Here k is in the reciprocal axes of the conventional cell.", "In our tests on crystals of molecules, so narrow a gap in r²SCAN+rVV10 was typically 25 to 40% narrower than HSE06's, which may itself be too narrow."]}, "run_times": {"relaxation_and_ground_state": ["The learned potential PET-MAD, first guess at the structure, which DFT may not use (64 atoms): 52 s on 4 vCPUs (AMD EPYC).", "r²SCAN+rVV10 single point, 2 runs (64 atoms, 12 k-points, spin-polarised): 33 to 34 s each on 16 vCPUs (Intel Xeon).", "r²SCAN+rVV10 relaxation, 3 runs (64 atoms): from 23 s (12 k-points, 10 steps) to 2.9 min (24 k-points, 16 steps) on 16 vCPUs, summing to 3.9 min.", "r²SCAN+rVV10 single point with band energies, 2 runs (64 atoms, 32 k-points): 47 s (bands at 31 k-points) and 1.8 min (bands at 113 k-points) on 16 vCPUs (Intel Xeon).", "Together these used 2.1 vCPU-hours."]}}